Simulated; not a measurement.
{"formula": "Ga2O3", "crystal": "α-Ga2O3", "space_group": "R-3c", "property": "how much a point defect lowers the lattice thermal conductivity", "of": {"defect": "Na on Ga's site", "site": "12c (0, 0, 0.1448)", "charge": -2, "unpaired_electrons": 0, "guest's_distance_from_that_site_in_r²SCAN_Å": 0.09, "masses_amu": {"Na": 23.0, "Ga": 69.7}, "1e20_per_cm3_as_percent_of_the_atoms": 0.097}, "series": ["Defects on Ga's site in α-Ga2O3, at a charge of −2, as scatterers of heat", "Na on Ga's site in α-Ga2O3, at each charge, as a scatterer of heat", "Na on Ga's site in different crystals, at a charge of −2, as a scatterer of heat"], "method": {"programs": "VASP 6.6.1 for the forces, phono3py 4.13 for three-phonon scattering and the Boltzmann equation, FourPhonon 1.3 for four-phonon scattering, and our own scripts for the sum over the three lowest branches, isotope scattering (by Tamura's formula), relaxations, force constants and T-matrix", "steps": ["The defect's spin and starting structure were taken from a separate search of ours in VASP, among several structures. By that search's energies in r²SCAN, set against HSE06's band edges, this is its stable charge for Fermi levels from 1.74 to 4.64 eV above the valence-band top, in a gap of 4.64 eV.", "It was relaxed in r²SCAN in supercells of 80 and 160 sites, and from r²SCAN's structure in HSE06 and in PBEsol in 80, each at that method's own lattice constants, in a uniform background charge. Its distances and stretching constants are given for the large supercell in r²SCAN, and for the small one in the other two.", "In each of those, force constants were calculated for the guest and its first neighbours, and for any far-moved or spin-bearing atoms and their neighbours, by moves of ±0.02 Å, with symmetry used for equivalent atoms. In r²SCAN's small supercell that was done for the nearest 11 atoms, out to about the second neighbours, and every method takes the outer ones' part from there. HSE06 and PBEsol take the change from the small supercell to the large one from r²SCAN. Further out, to about 8 Å, the change in the force constants comes from the defect's strain and the pure crystal's third-order constants.", "Each phonon's rate of scattering is the T-matrix's, which holds to all orders for one defect in an endless crystal (after Mingo and others, 2010). It's averaged over the defect's orientations, multiplied by the concentration, and added to the phonon's other rates. A rate that is given for a frequency is a weighted mean over the phonons within about 12% of it, each scaled to it as the fourth power (or within about 20% and as the square, for the pure crystal's). So near a sharp resonance it can be far from the rate at that very frequency. Mass and bonds interfere, so their separate parts don't add up to the whole. A resonance here is a frequency at which one scattering channel's phase shift rises through an odd multiple of π/2, where that channel scatters as strongly as it can. It may be sharp or very broad, and is counted only if the shift goes on by at least 0.1π before it falls back. The shifts are found with the crystal's spectrum smoothed over about 0.2% of its highest frequency, so a resonance that needs a sharper feature of that spectrum, such as a flat band's edge, isn't counted. In 200 tests on coarser grids of frequencies and wavevectors, 96% gave the same result within 3%. In the others the lowest resonance moved by up to 60%, or was found on only one grid.", "The pure crystal was relaxed in each method, at 0 K and with no thermal expansion. HSE06's was relaxed in r²SCAN with the hybrid's change in the forces and stress added, as found in a supercell of 80 atoms.", "Its harmonic force constants come from moving each atom by ±0.02 Å, in r²SCAN in a supercell of 160 atoms. HSE06's and PBEsol's are those, plus the method's own difference from r²SCAN in 80 atoms. Each supercell has one k-point, away from Γ, and a cutoff of 420 eV. The dipoles' long-range part has VASP's Born charges in PBEsol, and the electronic permittivity in r²SCAN from our DFT code. It's multiplied by 1.05 in HSE06 and 0.90 in PBEsol, as fitted to their distant force constants.", "Its third- and fourth-order constants were fitted to the forces in small, randomly shaken supercells, in r²SCAN and in PBEsol. HSE06 has no fit of its own. It takes r²SCAN's, with the third order multiplied by 0.96, the ratio of the two methods' cubic forces in one shaken supercell.", "The conductivity is the lattice's alone, with three-phonon, four-phonon and natural isotope scattering, and is a mean over directions unless one is named. Relaxation times were summed over a mesh of 2,535 wavevectors, except in the three lowest branches, which our own script summed over 6,000 distinct ones that crowd towards Γ. There the three- and four-phonon rates are interpolated, with the three-phonon ones near Γ calculated on meshes two and four times as fine. For longer waves than were calculated, both are taken to fall as the square of the frequency. What the full solution of the Boltzmann equation adds to the relaxation times' result was taken from a mesh of 441 wavevectors, and the tunnelling between branches was added."], "known_error": "This method missed our pass mark against measurements at 300 K. For 11 impurities that give few free carriers, r²SCAN's added thermal resistivity is typically off by a factor of 1.6, either way, where the mark was 1.5. The worst three are off by 2.5 to 3, and the conductivity itself typically by 22%. Of 21 pairs of their samples that differ clearly, 15 are in the right order. A twelfth impurity gave no result. No oxide is in that check. It's much worse for dopants that give free carriers. For five in Si, 3C-SiC and GaN, the measured added resistivity is typically four times r²SCAN's, and can be far more, probably because the carriers' own scattering is left out. So these values aren't those of a crystal with that many free carriers. The change in the force constants is cut off beyond the nearest atoms, in every method alike. Against r²SCAN's own forces for a frozen sound wave, on ten dopants, that put the bonds' part of the scattering off by about 10% in the middle of the acoustic band, and by a typical factor of 1.5 (2.7 at worst) at the lowest frequencies tested, either way. Against published calculations of 12 defects, r²SCAN's added resistivity is within 40% for nine. For three shallow dopants it's about two to four times smaller than theirs, which we haven't explained."}, "results": {"r²SCAN": {"mean_conductivity_at_300_K_without_free_carriers_W_per_m_K": {"pure": 16.2, "1e17 per cm³": 16.2, "1e18 per cm³": 16.2, "1e19 per cm³": 16.1, "1e20 per cm³": 15.1, "1e21 per cm³": 10.6}, "defects_per_cm3_that_lower_it_by": {"a tenth": 1.5e+20, "half": "over 1e21"}, "with_1e20_defects_per_cm3": {"fall_at_300_K_percent": 6.9, "added_thermal_resistivity_at_300_K_m_K_per_kW": 4.6, "conductivity_at_300_K_with_part_of_the_scattering_W_per_m_K": {"the change of mass alone": 15.8, "the change of the bonds alone": 14.8}, "other_conductivities_W_per_m_K": {"across c, at 300 K": {"pure": 16.4, "with_defects": 15.3}, "along c, at 300 K": {"pure": 15.7, "with_defects": 14.6}, "at 200 K": {"pure": 28.0, "with_defects": 24.7}, "at 400 K": {"pure": 11.6, "with_defects": 11.0}, "at 600 K": {"pure": 7.45, "with_defects": 7.24}, "with boundaries that limit free paths to 20 nm, at 300 K": {"pure": 5.98, "with_defects": 5.56}, "with boundaries that limit free paths to 100 nm, at 300 K": {"pure": 9.24, "with_defects": 8.49}, "with boundaries that limit free paths to 1000 nm, at 300 K": {"pure": 13.1, "with_defects": 12.1}}, "below_which_half_of_the_heat_is_carried_by_relaxation_times_at_300_K": {"frequency_THz": {"pure": 2.6}, "free_path_nm": {"pure": 65}}, "mean_scattering_rates_of_phonons_at_300_K_per_ns": {"1.5 THz": {"by_the_defects": 0.67, "by_their_mass_alone": 0.1, "by_their_bonds_alone": 0.72, "in_the_pure_crystal": 40}, "2 THz": {"by_the_defects": 1.9, "by_their_mass_alone": 0.32, "by_their_bonds_alone": 2.5, "in_the_pure_crystal": 70}, "3 THz": {"by_the_defects": 11, "by_their_mass_alone": 1.8, "by_their_bonds_alone": 21, "in_the_pure_crystal": 180}, "4 THz": {"by_the_defects": 48, "by_their_mass_alone": 8.7, "by_their_bonds_alone": 63, "in_the_pure_crystal": 370}, "6 THz": {"by_the_defects": 74, "by_their_mass_alone": 38, "by_their_bonds_alone": 73, "in_the_pure_crystal": 420}, "8 THz": {"by_the_defects": 100, "by_their_mass_alone": 50, "by_their_bonds_alone": 120, "in_the_pure_crystal": 850}}}, "lowest_resonance": "none up to 8.6 THz, below which over 90% of the pure crystal's heat is carried", "the_guest's_neighbours": [{"to": "3 O", "distance_Å": 2.11, "stretching_constant_eV_per_Å2": 5.2}, {"to": "3 O", "distance_Å": 2.27, "stretching_constant_eV_per_Å2": 1.7}], "Ga's_neighbours_in_the_pure_crystal": [{"to": "3 O", "distance_Å": 1.93, "stretching_constant_eV_per_Å2": 6.8}, {"to": "3 O", "distance_Å": 2.07, "stretching_constant_eV_per_Å2": 1.5}], "principal_stiffnesses_against_moving_that_atom_alone_eV_per_Å2": {"Na": [7.6, 11.1, 11.1], "Ga in the pure crystal": [15.2, 19.5, 19.5]}}, "HSE06": {"mean_conductivity_at_300_K_without_free_carriers_W_per_m_K": {"pure": 14.6, "1e17 per cm³": 14.6, "1e18 per cm³": 14.6, "1e19 per cm³": 14.5, "1e20 per cm³": 13.6, "1e21 per cm³": 9.68}, "defects_per_cm3_that_lower_it_by": {"a tenth": 1.6e+20, "half": "over 1e21"}, "with_1e20_defects_per_cm3": {"fall_at_300_K_percent": 6.7, "added_thermal_resistivity_at_300_K_m_K_per_kW": 4.9, "conductivity_at_300_K_with_part_of_the_scattering_W_per_m_K": {"the change of mass alone": 14.2, "the change of the bonds alone": 13.4}, "other_conductivities_W_per_m_K": {"across c, at 300 K": {"pure": 14.7, "with_defects": 13.7}, "along c, at 300 K": {"pure": 14.4, "with_defects": 13.4}, "at 200 K": {"pure": 24.8, "with_defects": 22.0}, "at 400 K": {"pure": 10.4, "with_defects": 9.96}, "at 600 K": {"pure": 6.83, "with_defects": 6.64}, "with boundaries that limit free paths to 20 nm, at 300 K": {"pure": 5.68, "with_defects": 5.3}, "with boundaries that limit free paths to 100 nm, at 300 K": {"pure": 8.57, "with_defects": 7.9}, "with boundaries that limit free paths to 1000 nm, at 300 K": {"pure": 11.9, "with_defects": 11.0}}, "below_which_half_of_the_heat_is_carried_by_relaxation_times_at_300_K": {"frequency_THz": {"pure": 2.6}, "free_path_nm": {"pure": 58}}, "mean_scattering_rates_of_phonons_at_300_K_per_ns": {"1.5 THz": {"by_the_defects": 0.82, "by_their_mass_alone": 0.11, "by_their_bonds_alone": 0.91, "in_the_pure_crystal": 47}, "2 THz": {"by_the_defects": 2.3, "by_their_mass_alone": 0.34, "by_their_bonds_alone": 3.1, "in_the_pure_crystal": 82}, "3 THz": {"by_the_defects": 15, "by_their_mass_alone": 1.9, "by_their_bonds_alone": 28, "in_the_pure_crystal": 220}, "4 THz": {"by_the_defects": 51, "by_their_mass_alone": 9.0, "by_their_bonds_alone": 65, "in_the_pure_crystal": 420}, "6 THz": {"by_the_defects": 77, "by_their_mass_alone": 38, "by_their_bonds_alone": 77, "in_the_pure_crystal": 470}, "8 THz": {"by_the_defects": 120, "by_their_mass_alone": 47, "by_their_bonds_alone": 130, "in_the_pure_crystal": 980}}}, "lowest_resonance": "none up to 8.7 THz, below which over 90% of the pure crystal's heat is carried", "the_guest's_neighbours": [{"to": "3 O", "distance_Å": 2.1, "stretching_constant_eV_per_Å2": 5.3}, {"to": "3 O", "distance_Å": 2.27, "stretching_constant_eV_per_Å2": 1.6}], "Ga's_neighbours_in_the_pure_crystal": [{"to": "3 O", "distance_Å": 1.92, "stretching_constant_eV_per_Å2": 6.3}, {"to": "3 O", "distance_Å": 2.08, "stretching_constant_eV_per_Å2": 1.1}], "principal_stiffnesses_against_moving_that_atom_alone_eV_per_Å2": {"Na": [7.0, 10.9, 10.9], "Ga in the pure crystal": [14.7, 19.1, 19.1]}}, "PBEsol": {"mean_conductivity_at_300_K_without_free_carriers_W_per_m_K": {"pure": 15.1, "1e17 per cm³": 15.1, "1e18 per cm³": 15.1, "1e19 per cm³": 15.0, "1e20 per cm³": 14.1, "1e21 per cm³": 9.97}, "defects_per_cm3_that_lower_it_by": {"a tenth": 1.6e+20, "half": "over 1e21"}, "with_1e20_defects_per_cm3": {"fall_at_300_K_percent": 6.8, "added_thermal_resistivity_at_300_K_m_K_per_kW": 4.8, "conductivity_at_300_K_with_part_of_the_scattering_W_per_m_K": {"the change of mass alone": 14.7, "the change of the bonds alone": 13.8}, "other_conductivities_W_per_m_K": {"across c, at 300 K": {"pure": 15.4, "with_defects": 14.4}, "along c, at 300 K": {"pure": 14.4, "with_defects": 13.4}, "at 200 K": {"pure": 26.0, "with_defects": 23.1}, "at 400 K": {"pure": 10.8, "with_defects": 10.3}, "at 600 K": {"pure": 6.99, "with_defects": 6.8}, "with boundaries that limit free paths to 20 nm, at 300 K": {"pure": 5.72, "with_defects": 5.33}, "with boundaries that limit free paths to 100 nm, at 300 K": {"pure": 8.75, "with_defects": 8.06}, "with boundaries that limit free paths to 1000 nm, at 300 K": {"pure": 12.3, "with_defects": 11.4}}, "below_which_half_of_the_heat_is_carried_by_relaxation_times_at_300_K": {"frequency_THz": {"pure": 2.5}, "free_path_nm": {"pure": 62}}, "mean_scattering_rates_of_phonons_at_300_K_per_ns": {"1.5 THz": {"by_the_defects": 0.78, "by_their_mass_alone": 0.12, "by_their_bonds_alone": 0.87, "in_the_pure_crystal": 43}, "2 THz": {"by_the_defects": 2.2, "by_their_mass_alone": 0.37, "by_their_bonds_alone": 3.1, "in_the_pure_crystal": 75}, "3 THz": {"by_the_defects": 14, "by_their_mass_alone": 2.1, "by_their_bonds_alone": 30, "in_the_pure_crystal": 200}, "4 THz": {"by_the_defects": 47, "by_their_mass_alone": 10, "by_their_bonds_alone": 58, "in_the_pure_crystal": 380}, "6 THz": {"by_the_defects": 72, "by_their_mass_alone": 38, "by_their_bonds_alone": 74, "in_the_pure_crystal": 420}, "8 THz": {"by_the_defects": 120, "by_their_mass_alone": 43, "by_their_bonds_alone": 130, "in_the_pure_crystal": 940}}}, "lowest_resonance": "none up to 8.4 THz, below which over 90% of the pure crystal's heat is carried", "the_guest's_neighbours": [{"to": "3 O", "distance_Å": 2.1, "stretching_constant_eV_per_Å2": 5.2}, {"to": "3 O", "distance_Å": 2.27, "stretching_constant_eV_per_Å2": 1.7}], "Ga's_neighbours_in_the_pure_crystal": [{"to": "3 O", "distance_Å": 1.93, "stretching_constant_eV_per_Å2": 6.1}, {"to": "3 O", "distance_Å": 2.08, "stretching_constant_eV_per_Å2": 1.3}], "principal_stiffnesses_against_moving_that_atom_alone_eV_per_Å2": {"Na": [6.7, 10.4, 10.4], "Ga in the pure crystal": [13.8, 18.0, 18.0]}}}, "agreement": "At 300 K, 1e20 of these defects per cm³ lower the mean conductivity by 6.9% in r²SCAN, 6.7% in HSE06 and 6.8% in PBEsol. So the methods agree closely on the added resistivity, whose largest value is 1.07 times the smallest. Beside that of the Ga that it replaces, the guest's mean stiffness is 45% lower in r²SCAN, 46% lower in HSE06 and 45% lower in PBEsol. In every method the change of the bonds alone scatters more than that of mass. None of them has a resonance in the range that was searched.", "structure": {"host": {"cell_in_Å": {"r²SCAN": {"a": 4.996, "c": 13.465}, "HSE06": {"a": 4.986, "c": 13.454}, "PBEsol": {"a": 5.004, "c": 13.452}}, "sites_in_r²SCAN": [["Ga", "12c", 0.0, 0.0, 0.1448], ["O", "18e", 0.3033, 0.0, 0.25]], "starting_structure": "a measured one from the Crystallography Open Database"}, "the_guest's_place_in_r²SCAN_as_fractions_of_the_cell": [0.0, 0.0, 0.138], "nearby_atoms_in_r²SCAN_in_Å_from_the_guest_with_x_along_a_and_y_in_the_plane_of_a_and_b": [["Na", 0.0, 0.0, 0.0], ["O", 0.82, -1.77, -0.79], ["O", 1.12, 1.6, -0.79], ["O", -1.94, 0.17, -0.79], ["O", 1.59, 0.01, 1.62], ["O", -0.81, 1.37, 1.62], ["O", -0.79, -1.39, 1.62], ["Ga", 0.0, 0.0, 2.81], ["Ga", -2.44, 1.4, 0.67], ["Ga", 0.01, -2.81, 0.67], ["Ga", 2.43, 1.41, 0.67], ["Ga", -2.51, -1.44, -1.55], ["Ga", 0.01, 2.89, -1.55], ["Ga", 2.5, -1.45, -1.55]]}, "notes": {"on all the methods": ["These values are for this defect alone, spread at random, with no clusters or precipitates. The higher concentrations may be far more than the crystal can dissolve.", "A charged defect comes with free carriers or with other defects that balance its charge, and their own scattering is left out, as is any heat that carriers conduct. For a shallow dopant, the free carriers can scatter more than the dopant does.", "The charge's pull on the ions is included only within the supercell. In 16 tests in r²SCAN, carrying it on to 11 Å by Coulomb's law typically raised the added resistivity by about 10% (from −4 to +21%), so it's probably a little low here, unless other charges screen that pull. The rates at the lowest frequencies typically rose by half, and at most nearly threefold, while some others fell. In 56 more tests it moved the lowest resonance by over 10% in about a tenth, and at most by a factor of two.", "Spin–orbit coupling is left out.", "In r²SCAN, the added resistivity at 1e20 per cm³ changes by 1.1% without the finest mesh of wavevectors, by relaxation times, and by 14% if the second neighbours' own force constants come from the strain alone.", "One of the pure crystal's shear moduli can be found from its long waves in two ways, which elasticity requires to agree. As speeds of sound, they differ by 13% in r²SCAN, probably from errors in the supercell's most distant force constants. ", "The pure crystal's own force constants and scattering rates were calculated once beforehand, in 842 core-hours, which the runs below leave out.", "VASP prints its BRMIX warning once in a charged cell's first, rough run, since that starts from neutral atoms' density. That one is harmless."]}, "run_times": ["r²SCAN relaxation in VASP, 2 runs (80 atoms): 702 to 1,680 s each on 16 vCPUs (AMD EPYC).", "r²SCAN force constants in VASP, 2 runs (80 atoms): 937 to 2,533 s each on 16 vCPUs (AMD EPYC).", "the change in the force constants, and the supercell's stability, 4 runs: 2 to 3 s each on 4 vCPUs (AMD EPYC, Intel Xeon).", "r²SCAN relaxation in VASP (160 atoms): 4,575 s on 32 vCPUs (AMD EPYC).", "r²SCAN force constants in VASP, 3 runs (160 atoms): 1,670 to 2,715 s each on 32 vCPUs (AMD EPYC, Intel Xeon).", "the T-matrix, and the Boltzmann equation in phono3py, 3 runs: 192 to 242 s each on 16 vCPUs (Intel Xeon).", "the scattering's phase shifts, for any resonances, 3 runs: 71 to 83 s each on 16 vCPUs (AMD EPYC, Intel Xeon).", "HSE06 relaxation in VASP (80 atoms): 1,130 s on 32 vCPUs (AMD EPYC).", "HSE06 force constants in VASP, 3 runs (80 atoms): 2,163 to 2,588 s each on 32 vCPUs (AMD EPYC, Intel Xeon).", "PBEsol relaxation in VASP (80 atoms): 325 s on 16 vCPUs (AMD EPYC).", "PBEsol force constants in VASP (80 atoms): 1,042 s on 16 vCPUs (AMD EPYC)."]}